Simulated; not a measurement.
{"series": "Fluorite oxides with 2 Y on cation sites and 1 anion vacancy, in a cell of 32 formula units, as a (111) film at +1% strain", "what_changes": "the host", "about": "These values are gathered from the members' own records, and the series may have further members that aren't given here. A pair of members is compared in the methods that have both. The methods disagree on it if two put it in opposite orders, each by more than any stated margin, and it's otherwise too close to tell if one is within that margin. Signs are counted likewise. A percentage is null where the mean size is within the margin. Agreement between methods doesn't show that they're right.", "quantities": [{"quantity": "the monoclinic (P2₁/c) phase's energy over that of the polar phase in the film's named orientation, in meV per formula unit"}, {"quantity": "the tetragonal (P4₂/nmc) phase's energy over that of the polar phase in the film's named orientation, in meV per formula unit"}, {"quantity": "the best-oriented polar phase's energy over that of the polar phase in the film's named orientation, in meV per formula unit"}, {"quantity": "the polar phase's gap, in eV", "methods_and_checks": ["DFT, from structures that the learned potential PET-MAD proposed. Each semilocal functional has its own relaxations, and any other method is a single point on those of r²SCAN+rVV10. A film is a bulk cell, strained from its own composition's stress-free polar phase. The gap counts a defect's level. The nearest checks against measurements follow. The HSE06 gap, against a film of Hf0.5Zr0.5O2: 6% too high on 1 value (mark 10%). This met our marks."], "members": [{"member": "Hf0.5Zr0.5O2", "r²SCAN+rVV10": 3.81, "r²SCAN": 3.88, "PBEsol": 3.41, "LDA": 3.38, "HSE06": 4.92}, {"member": "HfO2", "r²SCAN+rVV10": 3.86, "r²SCAN": 3.94, "PBEsol": 3.46, "LDA": 3.42, "HSE06": 4.98}, {"member": "ZrO2", "r²SCAN+rVV10": 3.77, "r²SCAN": 3.83, "PBEsol": 3.38, "LDA": 3.36, "HSE06": 4.87}], "agreement": {"margin": 0.03, "all methods": {"on_each_member's_sign": {"agree": 3, "disagree": 0}, "on_each_pair's_order": {"agree": 2, "disagree": 0, "too_close_to_tell": 1}}, "r²SCAN against r²SCAN+rVV10": {"on_each_member's_sign": {"agree": 3, "disagree": 0}, "on_each_pair's_order": {"agree": 3, "disagree": 0}, "mean_difference": 0.07, "mean_absolute_difference_as_percent_of_the_mean_size": 1.8, "mean_absolute_difference_in_changes_between_members_as_percent_of_their_mean_size": 22.2}, "PBEsol against r²SCAN+rVV10": {"on_each_member's_sign": {"agree": 3, "disagree": 0}, "on_each_pair's_order": {"agree": 2, "disagree": 0, "too_close_to_tell": 1}, "mean_difference": -0.397, "mean_absolute_difference_as_percent_of_the_mean_size": 10.4, "mean_absolute_difference_in_changes_between_members_as_percent_of_their_mean_size": 11.1}, "LDA against r²SCAN+rVV10": {"on_each_member's_sign": {"agree": 3, "disagree": 0}, "on_each_pair's_order": {"agree": 2, "disagree": 0, "too_close_to_tell": 1}, "mean_difference": -0.427, "mean_absolute_difference_as_percent_of_the_mean_size": 11.2, "mean_absolute_difference_in_changes_between_members_as_percent_of_their_mean_size": 33.3}, "HSE06 against r²SCAN+rVV10": {"on_each_member's_sign": {"agree": 3, "disagree": 0}, "on_each_pair's_order": {"agree": 3, "disagree": 0}, "mean_difference": 1.11, "mean_absolute_difference_as_percent_of_the_mean_size": 29.1, "mean_absolute_difference_in_changes_between_members_as_percent_of_their_mean_size": 22.2}}}, {"quantity": "the barrier to uniform reversal by the tetragonal structure, in meV per formula unit"}, {"quantity": "the barrier to uniform reversal across the cation planes, in meV per formula unit"}, {"quantity": "the barrier on the lowest free path found, in meV per formula unit"}, {"quantity": "the polarisation that reverses by the tetragonal structure, in μC/cm²", "methods_and_checks": ["DFT, from structures that the learned potential PET-MAD proposed. Each semilocal functional has its own relaxations, and any other method is a single point on those of r²SCAN+rVV10. A film is a bulk cell, strained from its own composition's stress-free polar phase. The nearest checks against measurements follow, for r²SCAN+rVV10. The polarisation by the tetragonal route, against spontaneous ones inferred from Y-doped HfO2 films: 12% off on 3 values (mark 20%). This met our marks. That polarisation, against √3 times the remanent one of (111) HfO2 films with Ce, Y or Zr: 2.1 times as large on 5 values (mark 20%); the changes are 46% off; 2 of 2 go the right way. This missed our marks. A remanent value counts only the part of a film that is polar and switches."], "members": [{"member": "Hf0.5Zr0.5O2", "r²SCAN+rVV10": 46.6, "r²SCAN": 44.7, "PBEsol": 47.2, "LDA": 49.2}, {"member": "HfO2", "r²SCAN+rVV10": 46.8, "r²SCAN": 45.0, "PBEsol": 47.4, "LDA": 49.7}, {"member": "ZrO2", "r²SCAN+rVV10": 45.5, "r²SCAN": 43.6, "PBEsol": 46.5, "LDA": 48.1}], "agreement": {"margin": 0.3, "all methods": {"on_each_member's_sign": {"agree": 3, "disagree": 0}, "on_each_pair's_order": {"agree": 2, "disagree": 0, "too_close_to_tell": 1}}, "r²SCAN against r²SCAN+rVV10": {"on_each_member's_sign": {"agree": 3, "disagree": 0}, "on_each_pair's_order": {"agree": 2, "disagree": 0, "too_close_to_tell": 1}, "mean_difference": -1.87, "mean_absolute_difference_as_percent_of_the_mean_size": 4.0, "mean_absolute_difference_in_changes_between_members_as_percent_of_their_mean_size": 7.7}, "PBEsol against r²SCAN+rVV10": {"on_each_member's_sign": {"agree": 3, "disagree": 0}, "on_each_pair's_order": {"agree": 2, "disagree": 0, "too_close_to_tell": 1}, "mean_difference": 0.733, "mean_absolute_difference_as_percent_of_the_mean_size": 1.6, "mean_absolute_difference_in_changes_between_members_as_percent_of_their_mean_size": 30.8}, "LDA against r²SCAN+rVV10": {"on_each_member's_sign": {"agree": 3, "disagree": 0}, "on_each_pair's_order": {"agree": 2, "disagree": 0, "too_close_to_tell": 1}, "mean_difference": 2.7, "mean_absolute_difference_as_percent_of_the_mean_size": 5.8, "mean_absolute_difference_in_changes_between_members_as_percent_of_their_mean_size": 23.1}}}, {"quantity": "the polarisation that reverses across the cation planes, in μC/cm²", "methods_and_checks": ["DFT, from structures that the learned potential PET-MAD proposed. Each semilocal functional has its own relaxations, and any other method is a single point on those of r²SCAN+rVV10. A film is a bulk cell, strained from its own composition's stress-free polar phase. The nearest checks against measurements follow, for r²SCAN+rVV10. The polarisation by the tetragonal route, against spontaneous ones inferred from Y-doped HfO2 films: 12% off on 3 values (mark 20%). This met our marks. That polarisation, against √3 times the remanent one of (111) HfO2 films with Ce, Y or Zr: 2.1 times as large on 5 values (mark 20%); the changes are 46% off; 2 of 2 go the right way. This missed our marks. A remanent value counts only the part of a film that is polar and switches."], "members": [{"member": "Hf0.5Zr0.5O2", "r²SCAN+rVV10": 67.8, "r²SCAN": 69.1, "PBEsol": 67.6, "LDA": 67.5}, {"member": "HfO2", "r²SCAN+rVV10": 68.6, "r²SCAN": 69.8, "PBEsol": 68.3, "LDA": 68.1}, {"member": "ZrO2", "r²SCAN+rVV10": 68.1, "r²SCAN": 69.4, "PBEsol": 67.8, "LDA": 68.1}], "agreement": {"margin": 0.3, "all methods": {"on_each_member's_sign": {"agree": 3, "disagree": 0}, "on_each_pair's_order": {"agree": 1, "disagree": 0, "too_close_to_tell": 2}}, "r²SCAN against r²SCAN+rVV10": {"on_each_member's_sign": {"agree": 3, "disagree": 0}, "on_each_pair's_order": {"agree": 2, "disagree": 0, "too_close_to_tell": 1}, "mean_difference": 1.27, "mean_absolute_difference_as_percent_of_the_mean_size": 1.9, "mean_absolute_difference_in_changes_between_members_as_percent_of_their_mean_size": 12.5}, "PBEsol against r²SCAN+rVV10": {"on_each_member's_sign": {"agree": 3, "disagree": 0}, "on_each_pair's_order": {"agree": 2, "disagree": 0, "too_close_to_tell": 1}, "mean_difference": -0.267, "mean_absolute_difference_as_percent_of_the_mean_size": 0.4, "mean_absolute_difference_in_changes_between_members_as_percent_of_their_mean_size": 12.5}, "LDA against r²SCAN+rVV10": {"on_each_member's_sign": {"agree": 3, "disagree": 0}, "on_each_pair's_order": {"agree": 1, "disagree": 0, "too_close_to_tell": 2}, "mean_difference": -0.267, "mean_absolute_difference_as_percent_of_the_mean_size": 0.4, "mean_absolute_difference_in_changes_between_members_as_percent_of_their_mean_size": 62.5}}}]}